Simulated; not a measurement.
{"formula": "Ca4AuSn3", "space_group": "P4/mmm", "property": "Bader charges", "method": {"name": "r²SCAN, with Bader's analysis of the density", "program": "our DFT code", "known_error": "In our tests on over 100 crystals, our DFT code's and VASP's mean charges of an element differed by 0.01 e in the median, and by about 0.3 e at most, in perchlorates, where our DFT code's match a calculation with all the electrons."}, "notes": ["A Bader charge is not an oxidation state: in a salt it's usually smaller, and in an alloy it also counts how the atoms share the space.", "Our own script averages the atoms' charges, and gives any maximum of the density on a bond between two like atoms of a non-metal or metalloid to those atoms.", "Electrons between the atoms, as in an electride, count as an atom's unless the density has a maximum there.", "The values leave out spin–orbit coupling."], "values": {"mean_charges_e": {"Ca": 1.34, "Au": -1.41, "Sn": -1.32}, "mean_basin_volumes_Å3": {"Ca": 14.8, "Au": 33.4, "Sn": 40.6}}, "structure": {"cell": {"a": 3.552, "c": 16.997}, "sites": [["Ca", "2g", 0, 0, 0.108], ["Ca", "2g", 0, 0, 0.3671], ["Au", "1c", 0.5, 0.5, 0], ["Sn", "1d", 0.5, 0.5, 0.5], ["Sn", "2h", 0.5, 0.5, 0.2367]], "relaxed_in": "r²SCAN", "starting_structure": "a calculated one from the Alexandria database"}, "ground_state": {"method": "r²SCAN", "program": "our DFT code", "energy_above_hull_meV_per_atom": 51, "magnetic_order": "none"}, "run_times": {"this_property": ["Our DFT code, r²SCAN single point with Bader charges (8 atoms, 392 k-points): 20 s on 4 vCPUs (AMD EPYC)."]}}